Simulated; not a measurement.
{"material": "amorphous Be₀.₈La₀.₂O₀.₆₇N₀.₂₉ on 4H-SiC", "family": "amorphous insulators on GaN and silicon carbide", "design": {"channel": "4H-SiC", "host": "Be", "guest": "La", "share": 0.2, "nitrogen": 0.3}, "what": "one cell of amorphous Be₀.₈La₀.₂O₀.₆₇N₀.₂₉", "formula": "Be56La14N20O47", "method": "Quenched from the melt with the learned potential PET-MAD, which also gave the vibrations, and relaxed with its cell in r²SCAN (our DFT code). The gap with vibrations is from one snapshot, so its difference from the gap at rest is noisy. A gap is at Γ. It passes over one filled level for every 20 anions, and up to as many empty ones that are spread over fewer than ten atoms. The optical permittivity is from r²SCAN in VASP.", "check_against_measurements": {"summary": "Barriers for holes were compared with 18 photoemission values from three groups, mostly of simple oxides on GaN. A change of insulator within one group's values was 0.63 eV off, against 1.03 eV for predicting no change, but among the metal oxides alone it was hardly better than predicting no change. Barriers for electrons failed the same check (1.6 eV off, no better than no change), and oxynitrides, the interface's own dipole and the other properties are unchecked.", "properties": {"barrier for holes": {"bar": "missed, with an error in a change of 0.63 eV, where 0.5 was allowed and predicting no change gives 1.03", "least_change_taken_as_resolved": "0.65 eV"}}, "failed": {"barrier for electrons": "an error in a change of 1.63 eV, against a bar of 0.50 and 1.60 for predicting no change"}}, "known_limit": "Against 12 measured cases on GaN and SiC, ten of this method's conduction edges were within about 0.8 eV, as often high as low. MgO's was about 3 eV too low, and that of an oxide of Al and Ti 1.5 eV too high. So a change in the barrier for electrons between insulators was no better than predicting none.", "caveats": ["By our own rule, a cell is partly crystallised if its cations' strongest Bragg peak is over half a perfect crystal's. Glassy ones have 0.15 to 0.4 of it, and some lie between.", "The hybrid's gaps of these glasses can miss those of real films by about 2 eV either way. Silica's is 9.9 eV against a measured 8.9 (Afanas'ev and Stesmans, 2000), and MgO's barriers on GaN are 2.3 eV for holes and 0.1 for electrons, against a measured 1.2 and 2.8 (Supardan and colleagues, 2019)."], "quench_ps": 14.7, "partly_crystallised": false, "density_g_cm3": 3.905, "optical_permittivity_zz": 3.786, "gap_ev": {"r2scan": 3.149, "hse06": 4.037, "dielectric_dependent_pbe0": 4.888, "dielectric_dependent_pbe0_with_vibrations": 4.832}, "cations": {"Be": {"anions_around": 3.429, "median_bond_angstrom": 1.629}, "La": {"anions_around": 6.786, "median_bond_angstrom": 2.546}}, "largest_force_left_ev_angstrom": 0.041, "structure_from_learned_potential": {"lattice_angstrom": [[11.385, 0.0, 0.0], [0.0, 11.385, 0.0], [0.0, 0.0, 11.385]], "sites_fractional": [["O", 0.1515, 0.8036, 0.442], ["Be", 0.5133, 0.1535, 0.6552], ["O", 0.6251, 0.9519, 0.1889], ["O", 0.3786, 0.8426, 0.7176], ["Be", 0.1831, 0.8938, 0.0926], ["Be", 0.6391, 0.6273, 0.6908], ["Be", 0.1662, 0.762, 0.5663], ["Be", 0.2956, 0.2083, 0.4522], ["Be", 0.2281, 0.1677, 0.6528], ["O", 0.141, 0.8054, 0.1974], ["N", 0.7111, 0.9378, 0.4984], ["O", 0.3551, 0.8624, 0.3192], ["O", 0.5055, 0.0689, 0.34], ["Be", 0.7447, 0.1172, 0.8132], ["O", 0.1307, 0.8192, 0.6886], ["N", 0.2923, 0.0191, 0.8886], ["N", 0.7693, 0.644, 0.7907], ["O", 0.9921, 0.9209, 0.3229], ["Be", 0.0188, 0.8792, 0.1908], ["O", 0.2237, 0.4881, 0.4626], ["O", 0.9204, 0.8524, 0.8755], ["Be", 0.4258, 0.3385, 0.5989], ["Be", 0.1563, 0.6685, 0.1778], ["N", 0.6431, 0.6978, 0.5612], ["Be", 0.5738, 0.0032, 0.4841], ["O", 0.7557, 0.2221, 0.0647], ["O", 0.655, 0.4763, 0.6807], ["O", 0.7269, 0.2464, 0.7576], ["O", 0.1971, 0.2493, 0.1675], ["Be", 0.8505, 0.3055, 0.7416], ["O", 0.7361, 0.4949, 0.2334], ["La", 0.424, 0.2063, 0.9005], ["Be", 0.2012, 0.0396, 0.5059], ["Be", 0.2746, 0.7466, 0.7219], ["O", 0.0218, 0.6474, 0.8117], ["Be", 0.4013, 0.9625, 0.8114], ["Be", 0.6465, 0.1447, 0.0322], ["O", 0.8279, 0.3703, 0.4714], ["Be", 0.1235, 0.9636, 0.6665], ["La", 0.0383, 0.3721, 0.5188], ["La", 0.6706, 0.5143, 0.4496], ["La", 0.7941, 0.9609, 0.3008], ["Be", 0.974, 0.1139, 0.7263], ["La", 0.4284, 0.7232, 0.4701], ["La", 0.7917, 0.1439, 0.5569], ["Be", 0.3845, 0.9933, 0.3805], ["O", 0.5456, 0.6797, 0.7927], ["O", 0.4505, 0.9363, 0.5079], ["Be", 0.9982, 0.5409, 0.0703], ["Be", 0.6101, 0.3375, 0.7536], ["N", 0.9639, 0.2491, 0.6811], ["N", 0.5285, 0.1569, 0.1033], ["O", 0.4198, 0.3462, 0.214], ["O", 0.594, 0.2845, 0.3219], ["N", 0.4798, 0.8852, 0.9194], ["Be", 0.2475, 0.5325, 0.5942], ["O", 0.1873, 0.232, 0.539], ["Be", 0.7719, 0.512, 0.7444], ["O", 0.1429, 0.4918, 0.6818], ["Be", 0.0568, 0.307, 0.1492], ["O", 0.2587, 0.0278, 0.6291], ["Be", 0.5427, 0.0589, 0.205], ["O", 0.5747, 0.3726, 0.8907], ["Be", 0.1424, 0.5986, 0.7704], ["Be", 0.2085, 0.2809, 0.0339], ["La", 0.7672, 0.6747, 0.1461], ["Be", 0.0879, 0.4668, 0.2149], ["N", 0.0761, 0.0287, 0.7897], ["O", 0.0261, 0.36, 0.2859], ["Be", 0.9391, 0.9955, 0.8496], ["O", 0.093, 0.0007, 0.1215], ["N", 0.2697, 0.0816, 0.392], ["La", 0.7572, 0.8458, 0.708], ["Be", 0.2064, 0.4798, 0.0337], ["Be", 0.4657, 0.7873, 0.812], ["O", 0.0362, 0.5939, 0.1938], ["N", 0.4689, 0.5179, 0.3789], ["Be", 0.9981, 0.8363, 0.996], ["Be", 0.5179, 0.2544, 0.1997], ["N", 0.2941, 0.3839, 0.9711], ["Be", 0.0576, 0.7824, 0.8205], ["N", 0.2637, 0.6503, 0.8266], ["Be", 0.5499, 0.8045, 0.0221], ["O", 0.6565, 0.0723, 0.9116], ["Be", 0.8227, 0.8584, 0.9878], ["La", 0.0907, 0.1151, 0.2986], ["Be", 0.8723, 0.1607, 0.0473], ["Be", 0.5211, 0.1959, 0.416], ["Be", 0.2857, 0.3395, 0.2117], ["N", 0.904, 0.8412, 0.1049], ["O", 0.2293, 0.4588, 0.2367], ["O", 0.1342, 0.187, 0.9645], ["N", 0.0712, 0.4197, 0.0568], ["Be", 0.8957, 0.6225, 0.8609], ["O", 0.8623, 0.4265, 0.8006], ["O", 0.3781, 0.4718, 0.6109], ["O", 0.8721, 0.1365, 0.3681], ["N", 0.5021, 0.7576, 0.1493], ["O", 0.9713, 0.1999, 0.131], ["N", 0.4859, 0.2804, 0.7072], ["Be", 0.4755, 0.37, 0.3451], ["Be", 0.0578, 0.8994, 0.4371], ["O", 0.2351, 0.223, 0.7713], ["Be", 0.3915, 0.9648, 0.6296], ["Be", 0.1863, 0.1178, 0.8517], ["La", 0.737, 0.4218, 0.9818], ["Be", 0.3684, 0.4471, 0.4681], ["La", 0.0835, 0.354, 0.8364], ["O", 0.0694, 0.9964, 0.5309], ["Be", 0.6141, 0.9413, 0.9272], ["O", 0.2275, 0.6191, 0.0607], ["Be", 0.2406, 0.541, 0.3426], ["N", 0.1332, 0.8255, 0.9493], ["O", 0.9242, 0.0722, 0.966], ["N", 0.4072, 0.2984, 0.4578], ["La", 0.429, 0.5622, 0.1669], ["O", 0.3184, 0.9064, 0.0997], ["O", 0.6683, 0.7685, 0.3302], ["O", 0.2653, 0.6622, 0.2947], ["N", 0.8421, 0.0393, 0.7402], ["O", 0.5802, 0.138, 0.5342], ["Be", 0.3623, 0.9424, 0.9827], ["Be", 0.5877, 0.8288, 0.2329], ["Be", 0.3915, 0.8408, 0.1879], ["O", 0.4727, 0.0411, 0.72], ["Be", 0.2153, 0.7024, 0.9486], ["Be", 0.6626, 0.679, 0.8934], ["O", 0.8913, 0.5827, 0.997], ["La", 0.4138, 0.4996, 0.8161], ["La", 0.8168, 0.3099, 0.2732], ["N", 0.6892, 0.8205, 0.9583], ["O", 0.6314, 0.5916, 0.0033], ["O", 0.2671, 0.6763, 0.5938], ["Be", 0.6779, 0.8002, 0.4683], ["Be", 0.2232, 0.7944, 0.3175], ["Be", 0.1706, 0.9448, 0.875], ["Be", 0.0458, 0.1024, 0.0373]]}, "structure_after_r2scan": {"lattice_angstrom": [[11.138, -0.008, 0.043], [-0.008, 11.602, 0.086], [0.043, 0.086, 11.457]], "sites_fractional": [["O", 0.1483, 0.8042, 0.4434], ["Be", 0.5138, 0.147, 0.6566], ["O", 0.6169, 0.9503, 0.1813], ["O", 0.376, 0.8462, 0.7182], ["Be", 0.1845, 0.8936, 0.0906], ["Be", 0.6442, 0.6378, 0.6884], ["Be", 0.1665, 0.7637, 0.5674], ["Be", 0.2979, 0.2051, 0.4501], ["Be", 0.2286, 0.1651, 0.6534], ["O", 0.1404, 0.8041, 0.1968], ["N", 0.7131, 0.9371, 0.4967], ["O", 0.3543, 0.8629, 0.3183], ["O", 0.5123, 0.0677, 0.3423], ["Be", 0.7456, 0.1091, 0.8183], ["O", 0.1299, 0.8215, 0.688], ["N", 0.2965, 0.0254, 0.8894], ["N", 0.774, 0.6465, 0.791], ["O", 0.992, 0.9216, 0.3223], ["Be", 0.0164, 0.874, 0.1938], ["O", 0.2243, 0.4879, 0.4654], ["O", 0.9232, 0.8558, 0.8794], ["Be", 0.4228, 0.3324, 0.6053], ["Be", 0.1563, 0.6674, 0.1807], ["N", 0.6462, 0.6968, 0.5533], ["Be", 0.5737, 0.0037, 0.4818], ["O", 0.7539, 0.2256, 0.0612], ["O", 0.6496, 0.4942, 0.6846], ["O", 0.7255, 0.2349, 0.7624], ["O", 0.1967, 0.2558, 0.165], ["Be", 0.8449, 0.3025, 0.7402], ["O", 0.7348, 0.4811, 0.1894], ["La", 0.4046, 0.2138, 0.9211], ["Be", 0.1943, 0.0571, 0.5092], ["Be", 0.2788, 0.7468, 0.7202], ["O", 0.0287, 0.6521, 0.8162], ["Be", 0.4071, 0.9668, 0.8126], ["Be", 0.645, 0.1453, 0.0316], ["O", 0.8266, 0.3798, 0.4697], ["Be", 0.1253, 0.964, 0.6663], ["La", 0.0386, 0.3719, 0.5144], ["La", 0.6532, 0.4976, 0.4808], ["La", 0.7893, 0.9666, 0.2959], ["Be", 0.9749, 0.1135, 0.728], ["La", 0.4309, 0.7265, 0.4603], ["La", 0.7956, 0.1361, 0.5564], ["Be", 0.3849, 0.9907, 0.3822], ["O", 0.5508, 0.6929, 0.7847], ["O", 0.4492, 0.9343, 0.5059], ["Be", 0.9978, 0.5382, 0.0717], ["Be", 0.6023, 0.3011, 0.7764], ["N", 0.9621, 0.2468, 0.6807], ["N", 0.5259, 0.1567, 0.1071], ["O", 0.4227, 0.3458, 0.2122], ["O", 0.5939, 0.2841, 0.3242], ["N", 0.4792, 0.8823, 0.9197], ["Be", 0.2495, 0.5345, 0.5951], ["O", 0.1823, 0.2178, 0.5345], ["Be", 0.7711, 0.5162, 0.7481], ["O", 0.1443, 0.4963, 0.685], ["Be", 0.0548, 0.3095, 0.1558], ["O", 0.2593, 0.0308, 0.6289], ["Be", 0.5381, 0.0568, 0.2052], ["O", 0.5721, 0.3541, 0.8975], ["Be", 0.1489, 0.6004, 0.7736], ["Be", 0.1913, 0.3025, 0.0329], ["La", 0.7649, 0.6743, 0.146], ["Be", 0.0913, 0.469, 0.2227], ["N", 0.0784, 0.0291, 0.7908], ["O", 0.0255, 0.3617, 0.2871], ["Be", 0.9398, 0.9958, 0.8526], ["O", 0.0942, 0.0008, 0.1151], ["N", 0.2721, 0.0811, 0.3914], ["La", 0.7533, 0.85, 0.7074], ["Be", 0.2054, 0.4884, 0.0276], ["Be", 0.4613, 0.7894, 0.8122], ["O", 0.0343, 0.5902, 0.1941], ["N", 0.455, 0.5149, 0.3747], ["Be", 0.0029, 0.8388, 0.9972], ["Be", 0.5195, 0.253, 0.2015], ["N", 0.2955, 0.3948, 0.9701], ["Be", 0.0624, 0.7852, 0.8212], ["N", 0.2737, 0.6532, 0.8273], ["Be", 0.547, 0.7985, 0.0213], ["O", 0.6599, 0.0649, 0.9199], ["Be", 0.8236, 0.852, 0.9889], ["La", 0.0963, 0.1096, 0.2894], ["Be", 0.8728, 0.1664, 0.0449], ["Be", 0.5226, 0.1948, 0.4177], ["Be", 0.2865, 0.3439, 0.2075], ["N", 0.9046, 0.8372, 0.106], ["O", 0.2336, 0.4606, 0.2395], ["O", 0.1373, 0.194, 0.9625], ["N", 0.0733, 0.4179, 0.0559], ["Be", 0.8993, 0.63, 0.8638], ["O", 0.8562, 0.4219, 0.7962], ["O", 0.382, 0.4667, 0.6134], ["O", 0.8711, 0.1384, 0.3659], ["N", 0.5021, 0.7525, 0.1516], ["O", 0.9716, 0.2023, 0.1306], ["N", 0.4826, 0.2696, 0.7111], ["Be", 0.4707, 0.3697, 0.3424], ["Be", 0.0572, 0.9026, 0.4384], ["O", 0.2298, 0.2251, 0.7669], ["Be", 0.3926, 0.9615, 0.6292], ["Be", 0.1841, 0.121, 0.8502], ["La", 0.7351, 0.4255, 0.9857], ["Be", 0.3661, 0.4418, 0.4737], ["La", 0.0801, 0.3564, 0.8292], ["O", 0.0649, 0.9963, 0.5324], ["Be", 0.616, 0.9367, 0.9355], ["O", 0.2265, 0.6219, 0.06], ["Be", 0.2666, 0.5384, 0.3447], ["N", 0.1407, 0.8281, 0.9482], ["O", 0.9244, 0.0777, 0.9651], ["N", 0.4075, 0.2973, 0.4619], ["La", 0.4325, 0.5604, 0.1525], ["O", 0.3217, 0.9121, 0.1024], ["O", 0.6719, 0.7775, 0.3256], ["O", 0.2632, 0.6622, 0.2952], ["N", 0.8426, 0.0349, 0.7415], ["O", 0.5802, 0.1358, 0.5341], ["Be", 0.3643, 0.9451, 0.9834], ["Be", 0.5874, 0.83, 0.2292], ["Be", 0.3901, 0.8388, 0.1881], ["O", 0.4825, 0.0313, 0.7151], ["Be", 0.2203, 0.7052, 0.948], ["Be", 0.6589, 0.6798, 0.889], ["O", 0.8928, 0.5844, 0.9961], ["La", 0.433, 0.5024, 0.8165], ["La", 0.8121, 0.3111, 0.273], ["N", 0.6891, 0.8119, 0.9629], ["O", 0.6055, 0.5865, 0.9873], ["O", 0.2691, 0.6771, 0.5936], ["Be", 0.6841, 0.8007, 0.4638], ["Be", 0.2195, 0.7913, 0.3187], ["Be", 0.1753, 0.9483, 0.8746], ["Be", 0.0487, 0.1061, 0.0346]]}, "run_times": ["r²SCAN and HSE06 on the channel's crystal in our DFT code (8 atoms): 8 s on 16 vCPUs (Intel Xeon).", "melt, quench and vibrations of the glass with PET-MAD, 6 runs (137 atoms): 2,754 to 4,425 s each on 4 vCPUs (AMD EPYC).", "r²SCAN relaxation of the glass in our DFT code, 6 runs (137 atoms): 261 to 776 s each on 16 vCPUs (Intel Xeon).", "levels of the glass in our DFT code, once with HSE06 and twice with dielectric-dependent PBE0, 6 runs (137 atoms): 295 to 473 s each on 16 vCPUs (Intel Xeon).", "melt and quench of the insulator on the channel with PET-MAD, 10 runs (306 atoms): 993 to 2,965 s each on 16 vCPUs (AMD EPYC, Intel Xeon).", "r²SCAN relaxation of the stack in our DFT code, 10 runs (402 atoms): 225 to 844 s each on 16 vCPUs (Intel Xeon)."]}